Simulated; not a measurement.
{"formula": "Ag2In2Te3S", "space_group": "C2", "property": "Seebeck coefficient against doping and temperature", "of": {"carriers": "electrons"}, "method": {"name": "Boltzmann equation at a constant relaxation time, on r²SCAN's bands with spin–orbit coupling and without rVV10", "program": "The DFT code and BoltzTraP2 26.3.1", "known_error": "In our tests on 18 doped crystals with gaps under 1 eV in r²SCAN, it missed 76 measured coefficients by 24 μV/K in the median, and nine in ten by under 100."}, "notes": ["BoltzTraP2 interpolated the bands from 242 k-points that symmetry leaves distinct, and misses further points near the edges by about 1 meV.", "The undoped values hang on the gap, and the coefficient above all on the assumption that electrons and holes have the same relaxation time. At 300 and 600 K they hold only for a perfect crystal, since a real one's defects can outnumber so few carriers. At 300 K the coefficient can be tens of μV/K off, since the sums count no state over 18 kT from the Fermi level.", "Each mass is that of one parabolic band with as many electrons and the same conductivity or Seebeck coefficient. Those are of the electrons alone, and count the undoped crystal's own among them.", "The values without an axis are for grains of all orientations side by side. In so low a symmetry the axes are the conductivity's principal ones, which are found anew at each doping and temperature.", "While one sign of carrier conducts, the coefficient depends on how the relaxation time changes with energy, and not on its length. The second set of values has scattering in proportion to the density of states, which in doped crystals missed measurements by more, nearly always falling short, and sometimes had the wrong sign.", "Doping only moves the Fermi level in the static crystal's bands, which is crude at 10²¹ per cm³. Phonon drag and polarons are left out, and whether the crystal can be so doped or so heated isn't calculated.", "The remaining notes are on the crystal's structure and ground state.", "r²SCAN+rVV10 puts Cu's and Ag's filled d levels too high, so such a compound's gap is typically 0.6 to 1.1 eV too narrow, and can close.", "With spin–orbit coupling a gap in r²SCAN+rVV10 is usually too narrow, so it needn't be nearer the real one than the gap without."], "caution": "Some of these results are doubtful; see the notes after them.", "structure": {"cell": {"a": 13.753, "b": 6.366, "c": 6.272, "beta": 116.12}, "sites": [["Ag", "4c", 0.1113, 0, 0.8247], ["In", "4c", 0.1216, 0.4691, 0.3816], ["Te", "2a", 0, 0.735, 0], ["Te", "4c", 0.248, 0.2225, 0.2353], ["S", "2b", 0, 0.2532, 0.5]], "relaxed_in": "r²SCAN+rVV10", "starting_structure": "a calculated one, made by putting other elements into a structure from the Materials Project or the Crystallography Open Database and relaxing it with the learned potential PET-OMat"}, "values": {"net_doping_per_cm3": [1e+18, 1e+19, 1e+20, 1e+21], "seebeck_coefficient_microvolt_per_K": {"300 K": [-185, -61, null, null], "600 K": [-277, -118, -45, null], "900 K": [-272, -166, -73, null]}, "seebeck_coefficient_with_scattering_by_density_of_states_microvolt_per_K": {"300 K": [-132, -21, null, null], "600 K": [-210, -55, 8, null], "900 K": [-236, -90, 8, null]}, "seebeck_coefficient_by_axis_microvolt_per_K": {"best conducting": {"300 K": [-185, -61, null, null], "600 K": [-277, -118, -45, null], "900 K": [-264, -166, -72, null]}, "second": {"300 K": [-184, -62, null, null], "600 K": [-277, -119, -46, null], "900 K": [-274, -167, -76, null]}, "third": {"300 K": [-185, -61, null, null], "600 K": [-277, -118, -44, null], "900 K": [-280, -166, -71, null]}}, "conductivity_over_relaxation_time_1e18_per_ohm_m_s": {"300 K": [0.29, 2.3, null, null], "600 K": [0.25, 2.1, 11, null], "900 K": [0.31, 1.9, 11, null]}, "conductivity_over_relaxation_time_by_axis_1e18_per_ohm_m_s": {"best conducting": {"300 K": [0.34, 2.6, null, null], "600 K": [0.29, 2.4, 13, null], "900 K": [0.36, 2.2, 13, null]}, "second": {"300 K": [0.27, 2.1, null, null], "600 K": [0.23, 1.9, 11, null], "900 K": [0.28, 1.8, 10, null]}, "third": {"300 K": [0.26, 2.0, null, null], "600 K": [0.23, 1.9, 10, null], "900 K": [0.27, 1.7, 9.6, null]}}, "undoped_seebeck_coefficient_microvolt_per_K": {"300 K": -616, "600 K": -333, "900 K": -229}, "undoped_seebeck_coefficient_with_scattering_by_density_of_states_microvolt_per_K": {"300 K": -876, "600 K": -438, "900 K": -284}, "undoped_seebeck_coefficient_by_axis_microvolt_per_K": {"best conducting": {"300 K": -464, "600 K": -290, "900 K": -208}, "second": {"300 K": -702, "600 K": -347, "900 K": -233}, "third": {"300 K": -754, "600 K": -378, "900 K": -253}}, "undoped_conductivity_over_relaxation_time_1e18_per_ohm_m_s": {"300 K": 3.6e-05, "600 K": 0.018, "900 K": 0.18}, "undoped_conductivity_over_relaxation_time_by_axis_1e18_per_ohm_m_s": {"best conducting": {"300 K": 4.6e-05, "600 K": 0.022, "900 K": 0.22}, "second": {"300 K": 3.2e-05, "600 K": 0.016, "900 K": 0.17}, "third": {"300 K": 3e-05, "600 K": 0.015, "900 K": 0.16}}, "undoped_carriers_of_each_sign_per_cm3": {"300 K": 100000000000000.0, "600 K": 6e+16, "900 K": 7.4e+17}, "fermi_level_above_the_conduction_band_bottom_eV": {"300 K": [0.02, 0.16, null, null], "600 K": [-0.03, 0.14, 0.5, null], "900 K": [-0.08, 0.11, 0.47, null]}, "conductivity_mass_in_electron_masses": {"300 K": [0.097, 0.13, null, null], "600 K": [0.11, 0.14, 0.25, null], "900 K": [0.13, 0.15, 0.26, null]}, "seebeck_mass_in_electron_masses": {"300 K": [0.084, 0.097, null, null], "600 K": [0.092, 0.1, 0.16, null], "900 K": [0.1, 0.11, 0.18, null]}, "highest_power_factor_over_relaxation_time_1e10_W_per_m_K2_s": {"300 K": 1.1, "600 K": 2.9, "900 K": 5.9}, "doping_at_that_power_factor_per_cm3": {"300 K": 2e+18, "600 K": 8e+18, "900 K": 1e+20}, "seebeck_coefficient_at_that_power_factor_microvolt_per_K": {"300 K": -135, "600 K": -133, "900 K": -72}, "with_a_coefficient_of_at_least_100_microvolt_per_K": {"highest_power_factor_over_relaxation_time_1e10_W_per_m_K2_s": {"900 K": 5.5}, "doping_at_that_power_factor_per_cm3": {"900 K": 2e+19}, "seebeck_coefficient_at_that_power_factor_microvolt_per_K": {"900 K": -120}}, "gap_of_these_bands_eV": 0.52}, "ground_state": {"method": "r²SCAN+rVV10", "program": "dft", "energy_above_hull_meV_per_atom": 22, "magnetic_order": "none"}, "notes_on_the_results": {"notes": ["The undoped crystal's own electrons and holes change the coefficient by 10 μV/K or more up to 10¹⁸ per cm³ at 900 K, and the second set's often at heavier doping and lower temperature too. Those values hang on the gap, and on giving electrons and holes the same relaxation time. r²SCAN usually makes a gap too narrow. HSE06 gives these bands a gap of 0.94 eV.", "The bands have a gap of 0.52 eV, against a gap of 0.63 eV without spin–orbit coupling.", "Within 0.3 eV of their bottom, the conduction bands have minima at Γ (one valley).", "A null Seebeck coefficient at one doping is where the Fermi level would lie over 0.5 eV beyond the gap, which wasn't calculated.", "The highest power factor is sought among the dopings of 10¹⁷ to 10²¹ per cm³ that give the coefficient the carriers' own sign, and leave the Fermi level within 0.5 eV of the gap. At 900 K it is still rising at one of those limits. At 900 K its coefficient is under 100 μV/K in size, so the carriers' own conduction of heat would leave a poor thermoelectric."]}, "run_times": {"this_property": ["r²SCAN single point, 2 runs (8 atoms): 9 s (36 k-points) and 50 s (147 k-points) on 4 vCPUs.", "r²SCAN single point with band energies, 2 runs (8 atoms, 96 k-points): 18 s (bands at 5 k-points) and 88 s (bands at 141 k-points) on 4 vCPUs (Intel Xeon).", "r²SCAN+SOC single point with band energies, 4 runs (8 atoms, 75 k-points): from 29 s (bands at 35 k-points) to 54 s (bands at 101 k-points) on 16 vCPUs (AMD EPYC), summing to 2.9 min.", "BoltzTraP2, band interpolation and Boltzmann transport (8 atoms, 10 bands, 242 irreducible k-points): 19 s on 4 vCPUs (AMD EPYC).", "BoltzTraP2, band interpolation and search for valleys (8 atoms, 10 bands, 242 irreducible k-points): 14 s on 4 vCPUs (AMD EPYC).", "Together these used 59 vCPU-minutes."]}}